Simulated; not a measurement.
{"formula": "K5CoPoO2", "space_group": "P4/mmm", "property": "relaxed structure and formation energy", "method": {"name": "r²SCAN+rVV10", "program": "our DFT code", "known_error": "On compounds with a large volume per atom in our tests, it missed measured formation enthalpies by 0.06 eV per atom and volumes by 1.7% on average."}, "notes": ["DFT took every step of the relaxation. No distortion of lower symmetry was looked for, except any that an order of spins or orbitals brings, so the crystal may be unstable against one.", "The values with spin–orbit coupling rest on a further run, with no atom moved and the spins started along c. All the others leave it out. In our tests on six compounds, our DFT code and VASP differed by 0.01 eV per atom on average in the coupling's effect on the formation energy.", "The hull is built from a list of measured and predicted phases of these elements, in the same method. Most of those were relaxed by a learned potential and then loosely by DFT, which in a few left the potential's cell as it was.", "In our tests the cohesive energies of 22 transition metals missed by 0.4 eV per atom on average, and a compound carries its elements' errors in proportion.", "Without spin–orbit coupling, which lowers free atoms of Tl, Pb, Bi and Po, the cohesive energy is too high.", "The density takes Po's mass number as 209.", "A label such as K1 counts that element's sites, in the structure's order.", "Our list of phases has no other structure of this formula, so none was compared.", "Nearly all the compounds of Po from which the hull is built are copies of like elements' compounds, so a missing competing phase is likelier than usual.", "Polonium has no stable isotope, so this crystal is radioactive.", "Its gap is called direct or indirect in the zone of the magnetic cell, which is twice as large as the crystal's primitive cell and folds its bands.", "Without a U, the gap in r²SCAN+rVV10 of a compound with moments on an open d shell can be several times too narrow.", "r²SCAN+rVV10 can choose the wrong magnetic order, or give one to a crystal that really has none."], "structure": {"cell": {"a": 5.404, "c": 8.866}, "sites": [["K", "1a", 0, 0, 0], ["K", "4i", 0, 0.5, 0.2773], ["Co", "1b", 0, 0, 0.5], ["Po", "1c", 0.5, 0.5, 0], ["O", "2g", 0, 0, 0.3043]], "relaxed_in": "r²SCAN+rVV10", "before_relaxation": {"source": "a guess, made by putting other elements into another crystal's structure, with its cell estimated from like compounds, by learned potentials and a fit to DFT's volumes", "space_group": "P4/mmm", "cell": {"a": 5.445, "c": 8.911}, "sites": [["K", "1a", 0, 0, 0], ["K", "4i", 0, 0.5, 0.2725], ["Co", "1b", 0, 0, 0.5], ["Po", "1c", 0.5, 0.5, 0], ["O", "2g", 0, 0, 0.3032]]}}, "values": {"formation_energy_eV_per_atom": -1.214, "energy_above_hull_meV_per_atom": 0, "cohesive_energy_eV_per_atom": 3.19, "band_gap_eV": 0.69, "gap_is_direct": true, "least_direct_gap_eV": 0.69, "density_g_per_cm3": 3.18, "volume_Å3_per_atom": 28.77, "magnetic_order": "antiferromagnetic", "kind_of_order_is_decided_in_this_method": true, "net_moment_μB_per_formula_unit": 0.0, "formation_energy_with_spin_orbit_eV_per_atom": -1.189, "band_gap_with_spin_orbit_eV": 0.66, "dimensions_of_bonding": 3, "is_polar": false, "nearest_neighbours_Å": {"Co–O": 1.74, "K–O": 2.7, "K–Po": 3.65}, "neighbours": {"K1": "2 O at 2.70 Å (180° apart), 8 K at 3.65 Å and 4 Po at 3.82 Å", "K2": "2 O at 2.71 Å (170° apart), 2 Co at 3.35 Å, 2 K at 3.65 Å and 2 Po at 3.65 Å", "Co": "2 O at 1.74 Å (180° apart)", "Po": "12 K (8 at 3.65 and 4 at 3.82 Å) [cuboctahedron]", "O": "1 Co at 1.74 Å and 5 K (1 at 2.70 and 4 at 2.71 Å) [OCoK₅ octahedron, angles 85 to 95°]"}, "lowest_mixture_of_other_formulas": [{"formula": "K6Po2O", "space_group": "P-3m1", "share_of_atoms": 0.5, "formation_energy_eV_per_atom": -1.152, "structure_is_by_analogy": true}, {"formula": "K3CoO2", "space_group": "Pnma", "share_of_atoms": 0.333, "formation_energy_eV_per_atom": -1.235, "structure_is_from": "the Materials Project"}, {"formula": "K3CoO3", "space_group": "C2/m", "share_of_atoms": 0.13, "formation_energy_eV_per_atom": -1.504, "structure_is_by_analogy": true}, {"formula": "Co", "share_of_atoms": 0.037}], "energy_above_that_mixture_meV_per_atom": -32}, "notes_on_the_results": {"notes": ["The formation energy is relative to bcc K, ferromagnetic fcc Co (lower in r²SCAN+rVV10 than its usual form), simple cubic Po and O₂ molecules.", "The relaxed crystal is itself among the listed phases, one built by analogy with a form of K₅CoO₂Te.", "Spin–orbit coupling changes the gap by at most a third, and on average narrows the direct gaps by under a third of the least one, so the bands are taken not to be inverted by it."]}, "run_times": {"relaxation_and_ground_state": ["Our DFT code, r²SCAN+rVV10 single point, 10 runs: from 19 s (9 atoms, 72 k-points, light settings) to 80 s (9 atoms, 192 k-points, spin-polarised) on 4 vCPUs (Intel Xeon), summing to 7.4 min.", "Our DFT code, r²SCAN+rVV10 single point, 4 runs (spin-polarised): from 19 s (9 atoms, 256 k-points) to 35 s (18 atoms, 96 k-points) on 16 vCPUs (Intel Xeon), summing to 1.8 min.", "Our DFT code, r²SCAN+rVV10 relaxation (9 atoms, 64 k-points, spin-polarised, 8 steps): 40 s on 16 vCPUs (AMD EPYC).", "Our DFT code, r²SCAN+rVV10 single point with band energies, 3 runs (18 atoms, spin-polarised): from 25 s (36 k-points, bands at 13 k-points) to 55 s (96 k-points, bands at 47 k-points) on 16 vCPUs (Intel Xeon), summing to 1.9 min.", "Our DFT code, r²SCAN+rVV10+SOC single point with band energies, 2 runs (18 atoms, 36 k-points): 2.5 min (bands at 13 k-points) and 6.2 min (with a search for the band edges over many further k-points) on 16 vCPUs (AMD EPYC).", "Together these used 4.0 vCPU-hours."]}}